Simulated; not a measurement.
{"formula": "ZrSe3", "space_group": "P2_1/m", "property": "an insulator's gap by self-consistent GW, the same whatever the starting functional", "method": {"name": "QSGW, starting from the crystal as relaxed in r²SCAN+rVV10", "program": "VASP 6.6.1; our DFT code", "as_run": ["QSGW, by VASP on top of our DFT code's G₀W₀, on the structure that r²SCAN+rVV10 relaxed in our DFT code, without spin–orbit coupling or phonons. Starting from HSE06, the levels and orbitals are iterated in both G and the screening."], "by_quantity": ["band gap, least direct gap: QSGW"], "in_general": "Quasiparticle self-consistent GW iterates the levels and orbitals until they reproduce themselves, so it doesn't depend on the starting functional. Its screening lacks the attraction between electrons and holes and is too weak, so its gaps were 0.55 eV wider than measured ones on average over 154 crystals (Großmann and colleagues, 2025). Spin–orbit coupling and phonons, which both narrow gaps, are left out. Our DFT code calculates the first step and VASP the further cycles. Our own scripts extrapolate the first step in plane waves and k-points, add the cycles' change, corrected for their coarse mesh, and interpolate onto denser bands."}, "notes": ["QSGW, by VASP on top of our DFT code's G₀W₀, on the structure that r²SCAN+rVV10 relaxed in our DFT code, without spin–orbit coupling or phonons. Starting from HSE06, the levels and orbitals are iterated in both G and the screening."], "values": {"band_gap_by_QSGW_in_eV": 1.53, "least_direct_gap_by_QSGW_in_eV": 1.76}, "structure": {"cell": {"a": 5.438, "b": 3.762, "c": 9.494, "beta": 97.56}, "sites": [["Zr", "2e", 0.2144, 0.25, 0.3435], ["Se", "2e", 0.0445, 0.25, 0.8267], ["Se", "2e", 0.6141, 0.25, 0.8326], ["Se", "2e", 0.737, 0.25, 0.4456]], "relaxed_in": "r²SCAN+rVV10", "starting_structure": "a measured one from the Crystallography Open Database"}, "notes_on_the_results": {"notes": ["Band gap by QSGW: 1.53 eV, indirect, from Γ to the zone-boundary point k = (0.5, 0, 0). The least direct gap is 1.76 eV, at the zone-boundary point k = (0, 0, 0.5). Here k is in the reciprocal axes of the conventional cell.", "Between the two edge states HSE06 gives a gap of 1.04 eV, one step of GW from it gives 1.41 and QSGW gives 1.53."], "on_the_method": {"caveats": ["The numerical error is about ±0.19 eV, its largest part from the wide broadening with which the cycles were run."], "uncertainty_of_the_calculation": {"band gap": "0.19 eV"}}}, "run_times": {"this_calculation": ["Our DFT code, G₀W₀@HSE06 quasiparticle energies with their ground state (8 atoms, 40 k-points, 497 bands, 100 eV screening cutoff): 12 min on 16 vCPUs (Intel Xeon).", "Our DFT code, G₀W₀@HSE06 quasiparticle energies with their ground state (8 atoms, 72 k-points, 497 bands, 100 eV screening cutoff): 46 min on 60 vCPUs (AMD EPYC).", "Our DFT code, G₀W₀@r²SCAN quasiparticle energies with their ground state, 3 runs (8 atoms, 4 k-points): from 29 s (497 bands, 100 eV screening cutoff) to 3.9 min (987 bands, 165 eV screening cutoff) on 4 vCPUs (AMD EPYC), summing to 5.2 min.", "Our DFT code, G₀W₀@r²SCAN quasiparticle energies with their ground state (8 atoms, 4 k-points, 1,893 bands, 260 eV screening cutoff): 8.2 min on 16 vCPUs (Intel Xeon).", "Our DFT code, r²SCAN+rVV10 single point with band energies, 2 runs (8 atoms, 120 k-points): 16 s (bands at 35 k-points) and 16 s (bands at 1 k-point) on 4 vCPUs (AMD EPYC)."]}}